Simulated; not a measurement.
{"formula": "SrFeRuAs2", "space_group": "I-4m2", "property": "magnetic moments under pressure", "method": {"name": "r²SCAN, from cells of slightly less and more volume with the shape and atoms relaxed, at 0 K", "program": "dft", "known_error": "In our tests of r²SCAN on three strongly magnetic metals, the net moment's fall with pressure was within 12% of the measured one in two of them, but three times too small in YFe₂, and in 29 crystals whose d ln m/d ln V was 1 or more, another meta-GGA found no magnetic order in half, and typically differed by a factor of two in the rest."}, "notes": ["The remaining notes are on the crystal's structure and ground state.", "r²SCAN puts the magnetic metals Cr, Fe and Co too low in energy beside many of their compounds, so one that has been made can seem unstable, most of all where that element is among its competing phases.", "r²SCAN can give a metal moments that are too large, or that the real one lacks, and can choose the wrong order."], "structure": {"cell": {"a": 3.999, "c": 12.346}, "sites": [["Sr", "2a", 0, 0, 0], ["Fe", "2c", 0, 0.5, 0.25], ["Ru", "2d", 0, 0.5, 0.75], ["As", "4e", 0, 0, 0.3612]], "relaxed_in": "r²SCAN", "starting_structure": "a calculated one from the Open Quantum Materials Database"}, "values": {"log_moment_slope_with_log_volume": 0.48, "hydrostatic_bulk_modulus_GPa": 77.4}, "ground_state": {"method": "r²SCAN", "program": "dft", "energy_above_hull_meV_per_atom": 59, "magnetic_order": "antiferromagnetic"}, "notes_on_the_results": {"notes": ["With 2% less and more volume (steps of 0.02 in ln V), and the shape and atoms relaxed, in the same magnetic order, the pressure changes by +1.62 and −1.48 GPa, which is a bulk modulus of 77.4 GPa. Each 1% of volume changes a by 0.25% and c by 0.50%.", "The integral of the spin density's size, which is 0.68 μB per atom, changes by −1.00% when squeezed and by +0.93% when stretched, so d ln m/d ln V is 0.48."]}, "run_times": {"this_property": ["r²SCAN relaxation in a fixed cell, 8 runs (10 atoms, 504 k-points, spin-polarised): from 36 s (1 step) to 3.4 min (2 steps) on 16 vCPUs, summing to 9.7 min."]}}